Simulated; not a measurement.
{"formula": "Ca4P2O", "space_group": "I4/mmm", "property": "infrared spectrum", "method": {"name": "r²SCAN, from the harmonic vibrations at Γ and the Born charges", "program": "dft", "known_error": "In our tests of r²SCAN on 200 measured infrared and Raman lines of 41 crystals, half of the frequencies were within 1.6% and nine in ten within 7%, soft ones worst, but no intensity was compared with a measurement."}, "notes": ["By symmetry, the optical modes are 2A1g + 2Eg, seen in Raman spectra alone; 3A2u + 4Eu, seen in infrared spectra alone; and B2u, seen in neither.", "The lines are at their harmonic, transverse frequencies. Stability away from Γ wasn't calculated. Only some are described one by one, mostly the strongest. Intensities are areas, averaged over directions and for a mole of the formula as it's written. A relative one has the largest as 100. Brackets give the direction of the field that is absorbed. Only the main shares of the kinetic energy are given. A line with no motion named may still stretch bonds.", "The remaining notes are on the crystal's structure and ground state.", "The gap in r²SCAN is typically 20 to 30% too narrow, by our tests."], "caution": "Some of these results are doubtful; see the notes after them.", "structure": {"cell": {"a": 4.486, "c": 15.042}, "sites": [["Ca", "4c", 0, 0.5, 0], ["Ca", "4e", 0, 0, 0.1732], ["P", "4e", 0, 0, 0.3639], ["O", "2a", 0, 0, 0]], "relaxed_in": "r²SCAN", "starting_structure": "a calculated one from the Materials Project"}, "values": {"infrared_active_lines": 7, "strongest_line_cm-1": 176, "its_intensity_km_per_mol": 1473, "total_intensity_km_per_mol": 5079, "highest_polar_longitudinal_frequency_cm-1": 504, "lines": [{"frequency_cm-1": 107, "symmetry": "Eu (⊥ c)", "relative_intensity": 49, "raman_active": false, "kinetic_energy": "Ca 82%, P 17%"}, {"frequency_cm-1": 132, "symmetry": "A2u (∥ c)", "relative_intensity": 38, "raman_active": false, "kinetic_energy": "O 61%, Ca 39%", "motion": "stretches Ca–O"}, {"frequency_cm-1": 176, "symmetry": "Eu (⊥ c)", "relative_intensity": 100, "raman_active": false, "kinetic_energy": "P 53%, Ca 46%"}, {"frequency_cm-1": 239, "symmetry": "A2u (∥ c)", "relative_intensity": 63, "raman_active": false, "kinetic_energy": "P 65%, Ca 35%"}, {"frequency_cm-1": 261, "symmetry": "Eu (⊥ c)", "relative_intensity": 11, "raman_active": false, "kinetic_energy": "Ca 79%, O 19%"}, {"frequency_cm-1": 461, "symmetry": "Eu (⊥ c)", "relative_intensity": 83, "raman_active": false, "kinetic_energy": "O 74%, Ca 26%", "motion": "stretches Ca–O"}], "all_absorbing_lines_cm-1": [107, 132, 176, 239, 261, 317, 461], "their_relative_intensities": [49, 38, 100, 63, 11, 1, 83]}, "ground_state": {"method": "r²SCAN", "program": "dft", "energy_above_hull_meV_per_atom": 0, "magnetic_order": "none"}, "notes_on_the_results": {"notes": ["The second strongest line, at 461 cm⁻¹, is 83% as strong as the strongest, so a small error could make them change places.", "The Born charges, as means over directions and each element's atoms, are 2.31 for Ca, −3.11 for P and −3.02 for O."]}, "run_times": {"this_property": ["r²SCAN DFPT Γ-point phonons, permittivity and Born charges with their ground state (7 atoms, 100 k-points, 240-point k-mesh for the field's response in a reduced basis): 2.4 min on 16 vCPUs (AMD EPYC)."]}}